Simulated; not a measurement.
{"formula": "FeSbSe", "space_group": "P2_1/c", "property": "point defect", "of": {"defect": "P on Se's site"}, "method": {"name": "HSE06 supercell at one k-point, with the atoms held where r²SCAN left them after a search in PBEsol, and corrected for its size", "program": "VASP 6.6.1, with our DFT code for the band gap and the permittivities, and pydefect 0.10.1 for the correction", "known_error": "Only two deep acceptors' levels were checked, which were 0.06 and 0.13 eV deeper than measured."}, "notes": ["Charges from +1 to −1 were calculated, in a supercell of 72 atoms whose images lie 11.5 Å apart. There, at one mean-value k-point, away from Γ, VASP relaxed six defect structures with PBEsol, and then, with r²SCAN, the best at each charge that the defect held. A relaxation stops, often at its first step in the second functional, once it is predicted to gain under 4 meV more in the first or 8 meV in the second, and that gain is counted. One that runs out of steps may have up to 50 meV left. The size correction (after Kumagai and Oba) uses a static permittivity of 34 to 36 by axis.", "This method can miss carriers that trap themselves on low-spin Co in its oxides, so it may miss one on Fe here, and a shallow level may in truth be deep.", "Only the nearest neighbours are listed, so longer bonds may be left out.", "HSE06 may make the gap of a non-magnetic compound of Fe far too wide, as it does pyrite's by over 1 eV, so levels may lie nearer one edge or both than is given."], "caution": "Some of these results are doubtful; see the notes after them.", "values": {"host_band_gap_eV": 1.17, "stable_charges": null, "transition_levels": [{"charges": "0/-1", "above_valence_band_eV": null, "below_conduction_band_eV": null}]}, "structure": {"cell": {"a": 6.205, "b": 6.099, "c": 6.211, "beta": 113.35}, "sites": [["Fe", "4e", 0.2096, 0.0089, 0.202], ["Sb", "4e", 0.3569, 0.638, 0.1248], ["Se", "4e", 0.1461, 0.1376, 0.8278]], "relaxed_in": "r²SCAN", "starting_structure": "a calculated one from the Materials Project"}, "ground_state": {"method": "r²SCAN", "program": "our DFT code", "energy_above_hull_meV_per_atom": 137, "magnetic_order": "none"}, "notes_on_the_results": {"notes": ["VASP then ran HSE06 on two of the defect's structures and on the perfect cell, with the atoms held. Those are the states that were stable in r²SCAN or might become so, and the hybrid hasn't tested any other charge. The valence-band top is the perfect cell's highest level, moved by r²SCAN's step from its k-point to the true top, and the gap of 1.2 eV is HSE06's by our DFT code. These values leave out spin–orbit coupling, which hardly changes the ground state's gap.", "In a hybrid, at least one of this crystal's defects came out stable throughout the gap with its spin spread over many atoms. So the host's own atoms probably take moments in any cell that has spin, which then lies far too low beside those that were run without it. No charge or level here is settled.", "As the Fermi level rises through the gap, the defect's charge seems to go from 0 to −1. (0/−1) came out shallow: no deeper state of its hole was found, and a hydrogen-like model with a calculated band mass of 0.98 free-electron masses binds it by roughly 0.011 eV. No positive state was found to be stable in the gap.", "Counting from the valence-band top, the study from r²SCAN's energies, in the same gap, has (0/−1) at 0.74 eV.", "At a charge of −1, it has 3 Fe at 2.26 to 2.30 Å and 1 Sb at 2.63 Å, where Se had 3 Fe at 2.32 to 2.38 Å and 1 Sb at 2.73 Å.", "In HSE06 some of the charge is in a band at a charge of 0, so that state is left out.", "These further numbers aren't settled. A state at a charge of 0 isn't counted, since some of the charge is in a band. If it is counted, then by HSE06's own states, at 0 and −1, (0/−1) lies 4.80 eV inside the conduction band, and the charge is 0 throughout the gap. A level so far inside a band says little of the defect, since one of its two states is then far from the lowest at its charge. The energy of so spread an electron depends on the cell. At its one k-point, the perfect crystal's lowest empty level lies 0.00 eV above the conduction-band bottom, and the electron gains up to 0.10 eV by exchange with itself.", "The remaining notes are on the crystal's structure and ground state.", "Without spin–orbit coupling, a narrow gap in r²SCAN of a compound of Sb, Te, Hg or Tl can be too wide as well as too narrow."]}, "run_times": {"this_property": ["Our DFT code, r²SCAN single point (12 atoms, 48 k-points): 12 s on 4 vCPUs (AMD EPYC).", "Our DFT code, HSE06 single point with band energies (12 atoms, 72 k-points, bands at 8 k-points): 4.6 min on 16 vCPUs (AMD EPYC).", "Our DFT code, HSE06 single point (12 atoms, 72 k-points): 1.9 min on 16 vCPUs (AMD EPYC).", "Our DFT code, r²SCAN single point with band energies (12 atoms, 96 k-points, bands at 4 k-points): 15 s on 4 vCPUs (AMD EPYC).", "Our DFT code, r²SCAN DFPT Γ-point phonons, permittivity and Born charges with their ground state (12 atoms, 180 k-points, further k-points of its own for the field's response): 4.6 min on 16 vCPUs (Intel Xeon).", "pydefect, finite-size charge corrections, 6 runs: 2 to 3 s each on 4 vCPUs, summing to 17 s.", "Its runs, timed or not, include those on the perfect crystal, and the semilocal search for the defect's structures."]}}